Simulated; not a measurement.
{"formula": "SrHfO3", "space_group": "Pnma", "property": "large polarons", "method": {"name": "r²SCAN, by Fröhlich's model and Feynman's solution of it, from the band masses, the Born charges and the vibrations at Γ", "program": "dft", "known_error": "In our tests on six simple semiconductors and halides, the electrons' coupling lay within 20% of the value that follows from measurements in five (listed by Devreese, arXiv:cond-mat/0004497) and was half of it in CuCl (whose measured phonon we took from memory), and holes, edges of d or f bands and compounds of Pb, Bi or Po weren't tested."}, "notes": ["Spin–orbit coupling is left out. Where the edge is made of the p, d or f levels of Hf, it can change a mass severalfold, and the other values change with the mass.", "Masses are in electron masses, at the polar phonons' energy from each band edge, and α is the Fröhlich coupling. The model leaves out short-range forces, which can trap a carrier whatever its α.", "The remaining notes are on the crystal's structure and ground state.", "The gap in r²SCAN is typically 20 to 30% too narrow, by our tests.", "With spin–orbit coupling a gap in r²SCAN is usually too narrow, so it needn't be nearer the real one than the gap without."], "values": {"electron_frohlich_coupling": 2.55, "electron_polaron_binding_meV": 186, "electron_polaron_mass_m_e": 1.2, "hole_frohlich_coupling": null, "hole_polaron_binding_meV": null, "hole_polaron_mass_m_e": null, "mean_longitudinal_polar_phonon_meV": 70}, "structure": {"cell": {"a": 5.798, "b": 8.164, "c": 5.769}, "sites": [["Sr", "4c", 0.0264, 0.25, 0.4943], ["Hf", "4a", 0, 0, 0], ["O", "4c", 0.4848, 0.25, 0.5696], ["O", "8d", 0.2178, 0.5365, 0.7176]], "relaxed_in": "r²SCAN", "starting_structure": "a calculated one from the Materials Project"}, "ground_state": {"method": "r²SCAN", "program": "dft", "energy_above_hull_meV_per_atom": 0, "magnetic_order": "none"}, "notes_on_the_results": {"notes": ["ε∞ is 4.08 and ε₀ is 29.5, and 1/ε∞ − 1/ε₀, as a mean over directions, is 0.211. The longitudinal polar modes that screen most lie between 49 and 88 meV.", "Electrons, at Γ: the conductivity mass is 0.67, and α uses ⟨√m⟩² = 0.73. Summed over the polar modes, α is 2.55, and with a mean phonon of 70 meV the length √(ħ/2mω) is 8.6 Å. The polaron is bound by 186 meV, and its mass is 1.2.", "Holes, at Γ: the conductivity mass is 3.4, and α uses ⟨√m⟩² = 5.1, over 2 bands. Summed over the polar modes, α is 6.76, and with a mean phonon of 70 meV the length √(ħ/2mω) is 3.2 Å. The polaron is bound by 547 meV, and its mass is 48. The bands' mixing, which is left out, would make the polaron heavier. By direction and band, the masses run from about 2.6 to 18 or more, so one mass stands for them only roughly. The polaron's binding and mass are unsure, since so strongly coupled a carrier may well trap itself and hop, which a large polaron's model doesn't describe. None of these numbers for the holes counts as a value, since in r²SCAN another valley, or a flat stretch of the band, lies within 0.05 eV of their edge, and the model leaves that out."]}, "run_times": {"this_property": ["r²SCAN DFPT Γ-point phonons, permittivity and Born charges with their ground state (20 atoms, 36 k-points, 144-point k-mesh for the field's response in a reduced basis): 19 min on 16 vCPUs (Intel Xeon).", "r²SCAN single point with band energies (20 atoms, 36 k-points, bands at 56 k-points): 11 s on 16 vCPUs (Intel Xeon).", "r²SCAN single point with band energies, 2 runs (20 atoms, 36 k-points): 28 s (bands at 20 k-points) and 30 s (bands at 17 k-points) on 4 vCPUs (Intel Xeon).", "Together these used 5.1 vCPU-hours."]}}